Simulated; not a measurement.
{"formula": "Sr4RhI3", "space_group": "P2/c", "property": "Bader charges", "method": {"name": "r²SCAN+rVV10, with Bader's analysis of the density", "program": "our DFT code", "known_error": "In our tests on over 100 crystals, our DFT code's and VASP's mean charges of an element differed by 0.01 e in the median, and by about 0.3 e at most, in perchlorates, where our DFT code's match a calculation with all the electrons."}, "notes": ["Sites are numbered by element in the order of the structure's list, and are given only where an element's atoms differ by 0.05 e or more.", "A Bader charge is not an oxidation state: in a salt it's usually smaller, and in an alloy it also counts how the atoms share the space.", "Our own script averages the atoms' charges, and gives any maximum of the density on a bond between two like atoms of a non-metal or metalloid to those atoms.", "Electrons between the atoms, as in an electride, count as an atom's unless the density has a maximum there.", "The values leave out spin–orbit coupling."], "structure": {"cell": {"a": 8.519, "b": 9.601, "c": 7.76, "beta": 108.53}, "sites": [["Sr", "4g", 0.1983, 0.1009, 0.4907], ["Sr", "4g", 0.2138, 0.3212, 0.957], ["Rh", "2e", 0, 0.8856, 0.25], ["I", "2e", 0, 0.3998, 0.25], ["I", "2f", 0.5, 0.1276, 0.25], ["I", "2f", 0.5, 0.6029, 0.25]], "relaxed_in": "r²SCAN+rVV10", "starting_structure": "a calculated one from the Alexandria database"}, "values": {"mean_charges_e": {"Sr": 1.31, "Rh": -2.52, "I": -0.91}, "charges_of_unlike_sites_e": {"Sr1": 1.28, "Sr2": 1.35}, "mean_basin_volumes_Å3": {"Sr": 22.7, "Rh": 48.6, "I": 53.8}}, "ground_state": {"method": "r²SCAN+rVV10", "program": "our DFT code", "energy_above_hull_meV_per_atom": 25, "magnetic_order": "none"}, "run_times": {"this_property": ["Our DFT code, r²SCAN+rVV10 single point with Bader charges (16 atoms, 144 k-points): 40 s on 16 vCPUs (Intel Xeon)."]}}